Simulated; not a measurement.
{"formula": "Sc2S3", "space_group": "P-1", "property": "self-trapping of a carrier as a small polaron", "of": {"carrier": "electron"}, "method": {"name": "r²SCAN supercell at one k-point, searched from several distortions in PBEsol, with the carrier's self-interaction avoided by taking its energy from an orbital of the distorted, neutral cell and its forces from a run with a twentieth of it", "program": "VASP 6.6.1, with our DFT code for the permittivities", "known_error": "In 34 cases in oxides and halides, of which only three were free holes, it agreed with measurement on whether a carrier traps itself."}, "notes": ["Only a few of the crystal's bonds and sites were distorted, so a trap elsewhere isn't ruled out.", "The remaining notes are on the crystal's structure and ground state.", "The gap in r²SCAN is typically 20 to 30% too narrow, by our tests."], "caution": "Some of these results are doubtful; see the notes after them.", "values": {"trapping_energy_eV": 0.0}, "structure": {"cell": {"a": 6.41, "b": 6.409, "c": 12.266, "alpha": 79.98, "beta": 85.02, "gamma": 60.04}, "sites": [["Sc", "1a", 0, 0, 0], ["Sc", "1g", 0, 0.5, 0.5], ["Sc", "2i", 0.3324, 0.3327, 0], ["Sc", "2i", 0.3329, 0.8409, 0.4778], ["Sc", "2i", 0.3349, 0.7474, 0.7531], ["S", "2i", 0.0086, 0.7069, 0.8806], ["S", "2i", 0.0258, 0.1134, 0.6186], ["S", "2i", 0.3214, 0.4858, 0.6185], ["S", "2i", 0.3335, 0.0309, 0.8806], ["S", "2i", 0.343, 0.6171, 0.1213], ["S", "2i", 0.3467, 0.218, 0.3815]], "relaxed_in": "r²SCAN", "starting_structure": "a guess, made by putting other elements into another crystal's structure, and relaxing or resizing it with learned potentials"}, "ground_state": {"method": "r²SCAN", "program": "our DFT code", "energy_above_hull_meV_per_atom": 12, "magnetic_order": "none"}, "notes_on_the_results": {"notes": ["The supercell has 60 atoms, and its images lie 11.1 Å apart. In that cell, at one mean-value k-point, away from Γ, VASP relaxed four starting distortions with PBEsol, in which none bound the electron, and then the likeliest of them with r²SCAN. In r²SCAN, at that k-point, the undistorted cell's lowest empty orbital is 93% on Sc and 7% on S, counting only what lies within spheres about the atoms, which would miss much of it if it is s-like.", "No self-trapped electron was found. From the likeliest starting structure it spread too far to count as localised in both functionals, even when the forces that it exerts on the atoms were artificially increased. So the trapping energy is given as 0. A large polaron, wider than the cell, isn't ruled out.", "A starting distortion around a single atom was calculated for Sc, and for no other element. A lower state may have been missed, since the starting structures covered three of the five sites of Sc.", "The remaining notes are on the crystal's structure and ground state.", "The crystal lies 12 meV per atom above another structure of this formula, one from the Materials Project in space group Fddd."]}, "run_times": {"this_property": ["Our DFT code, r²SCAN single point (20 atoms, 24 k-points): 12 s on 4 vCPUs (AMD EPYC).", "Our DFT code, r²SCAN DFPT Γ-point phonons, permittivity and Born charges with their ground state (20 atoms, 40 k-points, further k-points of its own for the field's response): 1.8 min on 16 vCPUs (AMD EPYC).", "pydefect, finite-size charge corrections: 3 s on 4 vCPUs (AMD EPYC)."]}}